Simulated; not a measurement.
{"formula": "BaSrLa4O8", "space_group": "Pmc2_1", "property": "effective masses", "method": {"name": "r²SCAN without spin–orbit coupling or phonons, as the bare bands' conductivity masses, averaged over each edge's carriers at 300 K", "program": "The DFT code and BoltzTraP2 26.3.1", "known_error": "We have no test on bands as narrow as its holes', whose masses depend strongly on the functional, and whose real carriers often hop as small polarons, while in our tests the electrons' masses of 12 semiconductors were 8% off HSE06's."}, "notes": ["A carrier's mass is the harmonic mean over directions.", "The distance to the next band is the least at one k-point, among the states within 0.1 eV of the edge.", "Coordinates of k are in the reciprocal axes of the conventional cell.", "The remaining notes are on the crystal's structure and ground state.", "The gap in r²SCAN is typically 20 to 30% too narrow, by our tests."], "values": {"electron_mass_mₑ": 1.1, "electron_masses_by_direction_mₑ": {"along a": 0.85, "along b": 1.1, "along c": 1.4}, "electron_density_of_states_mass_mₑ": 1.1, "effective_density_of_conduction_states_at_300_K_per_cm3": 2.8e+19, "conduction_bottom_at": "Γ", "distance_to_the_next_conduction_band_eV": 0.23, "hole_mass_mₑ": 6.2, "hole_masses_by_direction_mₑ": {"along a": 3.3, "along c": 6.9, "along b": 31}, "hole_density_of_states_mass_mₑ": 7.2, "effective_density_of_valence_states_at_300_K_per_cm3": 4.9e+20, "valence_top_at": "zone-boundary point k = (0.5, 0.5, 0)", "distance_to_the_next_valence_band_eV": 0.0}, "structure": {"cell": {"a": 3.682, "b": 12.529, "c": 10.516}, "sites": [["Ba", "2a", 0, 0.1042, 0], ["Sr", "2b", 0.5, 0.3924, 0.4954], ["La", "2a", 0, 0.146, 0.3376], ["La", "2a", 0, 0.368, 0.8121], ["La", "2b", 0.5, 0.1331, 0.674], ["La", "2b", 0.5, 0.366, 0.1543], ["O", "2a", 0, 0.0294, 0.7373], ["O", "2a", 0, 0.2623, 0.6017], ["O", "2a", 0, 0.3404, 0.3142], ["O", "2a", 0, 0.4395, 0.0216], ["O", "2b", 0.5, 0.0677, 0.4621], ["O", "2b", 0.5, 0.177, 0.1829], ["O", "2b", 0.5, 0.2376, 0.8757], ["O", "2b", 0.5, 0.4556, 0.7273]], "relaxed_in": "r²SCAN", "starting_structure": "a calculated one from the Materials Project"}, "ground_state": {"method": "r²SCAN", "program": "dft", "energy_above_hull_meV_per_atom": 24, "magnetic_order": "none"}, "run_times": {"this_property": ["r²SCAN single point with band energies, 6 runs (28 atoms, 20 k-points): from 15 s (bands at 21 k-points) to 1.8 min (bands at 320 k-points) on 16 vCPUs (AMD EPYC), summing to 6.4 min.", "BoltzTraP2, band interpolation and Boltzmann transport (28 atoms, 14 bands, 445 irreducible k-points): 9 s on 4 vCPUs (AMD EPYC).", "Together these used 1.7 vCPU-hours."]}}